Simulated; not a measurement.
{"formula": "Sr2ZnBi5", "space_group": "I4mm", "property": "orbital make-up of the electronic states", "method": {"name": "r²SCAN+rVV10, with Löwdin's projections of the states", "program": "our DFT code", "known_error": "In our tests on 61 crystals, our DFT code and VASP agreed within 0.05 eV on a centre and 1 point on a share nine times in ten, but another choice of orbitals often changes a share by 10 to 60% of itself, and typically moves a centre by 0.1 eV, or by 0.3 for an early metal's d and 0.7 for a metal's p."}, "notes": ["Our DFT code projects the states on free atoms' orbitals, made orthogonal by Löwdin's method, and our own script averages over energy, so counts and shares are approximate.", "A shell's centre is the mean energy of the middle 80% of its filled states, over all its element's atoms, and its marks are the means around their 10% and 90% points. Its count includes its share of the bonds, so a formally empty shell has one too.", "In our tests against measurement (in arXiv:1505.05245 and arXiv:2007.11150), r²SCAN put the d states of Zn and Cd 1.6 to 3.2 eV too high.", "Energies are from the Fermi level, and states are counted down to −17 eV. A shell may have gaps between its marks, so its centre is a mean and needn't be a level. Weight in a distant band can pull a mark far out, and the centre too.", "Densities of states are of both spins, and are converged to about 5%, except beside narrow peaks and in dips. Those at the Fermi level are averaged over about 0.1 eV, so beside a steep edge they take in its tail.", "The rest of the states lies in shells that aren't named, such as most elements' outer s, or in no orbital, as between the atoms. Most metals' empty p shells aren't projected on, so their neighbours' counts and shares take in part of that weight.", "The empty d shell of Sr is projected on for the shares, and not for the counts.", "The d shell of Sr is wide enough to take in part of the neighbours' states, so its weight at the Fermi level can be too high.", "These states are calculated without spin–orbit coupling, which would split Bi 6p."], "structure": {"cell": {"a": 7.119, "c": 9.786}, "sites": [["Sr", "4b", 0, 0.5, 0], ["Zn", "2a", 0, 0, 0.107], ["Bi", "2a", 0, 0, 0.4904], ["Bi", "8c", 0.2414, 0.2414, 0.7497]], "relaxed_in": "r²SCAN+rVV10", "starting_structure": "a calculated one from the Alexandria database"}, "values": {"filled_shells": {"Zn 3d": {"electrons_per_atom": 10.0, "centre_eV": -7.45, "lower_mark_eV": -7.5, "upper_mark_eV": -7.4}, "Bi 6s": {"electrons_per_atom": 1.9, "centre_eV": -10.88, "lower_mark_eV": -12.3, "upper_mark_eV": -6.8}, "Bi 6p": {"electrons_per_atom": 3.6, "centre_eV": -2.5, "lower_mark_eV": -5.3, "upper_mark_eV": -0.6}}, "states_at_the_fermi_level_per_eV_per_atom": 0.52, "mean_states_per_eV_per_atom_in_ranges_from_the_fermi_level": {"−1.5 to 0 eV": 0.51, "−0.3 to 0 eV": 0.52, "0 to 0.3 eV": 0.4, "0 to 1.5 eV": 0.44}, "shares_at_the_fermi_level_percent": {"Bi 6p": 68, "Sr 4d": 17, "Bi 6s": 4, "the rest": 10}, "states_at_the_fermi_level_per_eV_per_atom_of_its_element": {"Sr 4d": 0.35, "Zn 3d": 0.007, "Bi 6s": 0.036, "Bi 6p": 0.56}}, "ground_state": {"method": "r²SCAN+rVV10", "program": "our DFT code", "energy_above_hull_meV_per_atom": 124, "magnetic_order": "none"}, "notes_on_the_results": {"notes": ["Within 1.5 eV of the Fermi level the density of states, per eV and atom and averaged over about 0.1 eV, is highest (0.64) at +0.80 eV. Within 1.5 eV of the Fermi level it is lowest (0.33) at +1.40 eV."]}, "run_times": {"this_property": ["Our DFT code, r²SCAN+rVV10 single point with density of states, 2 runs (8 atoms, 7×7×7 k-mesh, 13×13×13 k-mesh for the density of states): 34 to 43 s each on 16 vCPUs (AMD EPYC).", "Of these, the runs added for the analysis of the shells (methods run: r²SCAN+rVV10) used 11 vCPU-minutes.", "Of these, the runs added for the analysis of the Fermi level (methods run: r²SCAN+rVV10) used 9.1 vCPU-minutes.", "A calculation may also rest on runs that weren't added for it."]}}